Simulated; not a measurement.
{"formula": "YPd2Sn", "space_group": "P2_1/m", "property": "plasma frequency and Fermi velocity", "method": {"name": "r²SCAN", "program": "The DFT code and BoltzTraP2 26.3.1", "known_error": "In our tests on 28 metals, its plasma frequencies missed the measured ones by 13% in the median and were mostly too high, most of all in the magnets Fe and FeSn, at 1.7 and 2.6 times the measured."}, "notes": ["BoltzTraP2 interpolated the bands from 994 irreducible k-points. The sums over the Fermi surface are at 300 K, without spin–orbit coupling. The plasma frequency is Drude's, unscreened. All electrons are taken to have one mean free path λ, which isn't calculated. Correlations that make electrons heavier are left out."], "caution": "The crystal's structure or ground state is in some doubt; see the notes after the results.", "values": {"plasma_frequency_eV": 4.5, "rms_fermi_velocity_1e5_m_per_s": 6.06, "resistivity_times_mean_free_path_1e-16_ohm_m2": 15.6, "lowest_plasma_frequency_eV": 4.13, "highest_plasma_frequency_eV": 4.83, "resistivity_times_mean_free_path_along_best_axis_1e-16_ohm_m2": 13.6, "resistivity_times_mean_free_path_along_worst_axis_1e-16_ohm_m2": 17.7}, "structure": {"cell": {"a": 4.937, "b": 4.695, "c": 6.768, "beta": 94.41}, "sites": [["Y", "2e", 0.218, 0.25, 0.2388], ["Pd", "2e", 0.6858, 0.25, 0.033], ["Pd", "2e", 0.7436, 0.25, 0.4987], ["Sn", "2e", 0.263, 0.25, 0.7347]], "relaxed_in": "r²SCAN", "starting_structure": "a calculated one from the Open Quantum Materials Database"}, "ground_state": {"method": "r²SCAN", "program": "dft", "energy_above_hull_meV_per_atom": 25, "magnetic_order": "none"}, "notes_on_the_results": {"notes": ["The plasma frequency is 4.83 eV along b, 4.51 at 11° from [101] and 4.13 at 22° from a, with a root mean square of 4.50. On their own k-mesh, these sums have 0.41 states per eV and atom at the Fermi level.", "The resistivity times λ is 13.6 × 10⁻¹⁶ Ω m² along b, 16.0 at 4° from [101] and 17.7 at 14° from [10−1], with a harmonic mean of 15.6.", "The remaining notes are on the crystal's structure and ground state.", "The crystal lies 25 meV per atom above another structure of this formula, one built by analogy with a form of YPt₂Sn, in space group P6_3/mmc."]}, "run_times": {"this_property": ["r²SCAN single point with band energies, 5 runs (8 atoms, 294 k-points): from 17 s (bands at 144 k-points) to 35 s (bands at 994 k-points) on 16 vCPUs (Intel Xeon), summing to 2.1 min.", "BoltzTraP2, band interpolation and Boltzmann transport, 3 runs (8 atoms, 6 bands): from 7 s (144 irreducible k-points) to 11 s (994 irreducible k-points) on 4 vCPUs (AMD EPYC), summing to 26 s.", "Together these used 36 vCPU-minutes."]}}